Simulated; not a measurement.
{"formula": "SrBi2Ta2O9", "space_group": "Cmc2_1", "property": "effective masses", "method": {"name": "r²SCAN+rVV10 without spin–orbit coupling or phonons, as the bare bands' conductivity masses, averaged over each edge's carriers at 300 K", "program": "The DFT code and BoltzTraP2 26.3.1"}, "notes": ["The layers lie in the bc plane.", "A carrier's mass is the harmonic mean over directions.", "The distance to the next band is the least at one k-point, among the states within 0.1 eV of the edge.", "Spin–orbit coupling on its heavy atoms can change the masses markedly.", "Values are capped at 50 mₑ. A heavier mass is only rough, and the interpolation's noise can make it far too light.", "Coordinates of k are in the reciprocal axes of the conventional cell.", "The remaining notes are on the crystal's structure and ground state.", "A crystal with this formula and space group has been made, but this one began from another, predicted structure, and needn't have the same arrangement of atoms.", "Without spin–orbit coupling, a wide gap in r²SCAN+rVV10 of an oxide of Bi is typically within about 10% of the measured edge of absorption.", "With spin–orbit coupling a gap in r²SCAN+rVV10 is usually too narrow, so it needn't be nearer the real one than the gap without."], "caution": "Some of these results are doubtful; see the notes after them.", "structure": {"cell": {"a": 30.001, "b": 5.529, "c": 5.512}, "sites": [["Sr", "4a", 0, 0.2452, 0], ["Bi", "8b", 0.1978, 0.2712, 0.4362], ["Ta", "8b", 0.0691, 0.2536, 0.4998], ["O", "4a", 0, 0.2088, 0.4981], ["O", "8b", 0.0556, 0.499, 0.7497], ["O", "8b", 0.0685, 0.0012, 0.2477], ["O", "8b", 0.131, 0.3241, 0.4983], ["O", "8b", 0.2154, 0.39, 0.7851]], "relaxed_in": "r²SCAN+rVV10", "starting_structure": "a calculated one from the Alexandria database"}, "values": {"electron_mass_mₑ": 0.98, "electron_masses_by_direction_mₑ": {"along c": 0.51, "along b": 0.94, "along a": 21}, "electron_mass_within_layers_mₑ": 0.66, "electron_density_of_states_mass_mₑ": 3.3, "effective_density_of_conduction_states_at_300_K_per_cm3": 1.5e+20, "conduction_bottom_at": "near k = (0, 0.44, 0.36)", "distance_to_the_next_conduction_band_eV": 0.0, "hole_mass_mₑ": 4.6, "hole_masses_by_direction_mₑ": {"along c": 2.6, "along b": 3.8, "along a": "over 50"}, "hole_mass_within_layers_mₑ": 3.1, "hole_density_of_states_mass_mₑ": 7.3, "effective_density_of_valence_states_at_300_K_per_cm3": 4.9e+20, "valence_top_at": "Γ", "distance_to_the_next_valence_band_eV": 0.0}, "ground_state": {"method": "r²SCAN+rVV10", "program": "dft", "energy_above_hull_meV_per_atom": 120, "magnetic_order": "none"}, "notes_on_the_results": {"notes": ["Holes, whose edge lies at Γ: 2.62 mₑ along c, 3.83 along b and 130 along a, with a harmonic mean of 4.61. Within the layers the mass runs from 2.62 mₑ along c to 3.83 along b, with a harmonic mean of 3.11. Their density-of-states mass, with all bands and valleys, is 7.30 mₑ. At the edge's own wavevector, the next band lies 0.03 eV lower. Among the states within 0.1 eV of the edge, that vertical distance falls to zero.", "With spin–orbit coupling the valence top is at a point near k = (0.17, 0, 0), so the holes' masses may differ from these.", "The remaining notes are on the crystal's structure and ground state.", "The crystal lies 120 meV per atom above another structure of this formula, a measured one (COD 1525918) in space group Cmc2_1 too but with its atoms arranged differently."], "on_the_method": {"known_error": "We have no test on bands as narrow as its holes', whose masses depend strongly on the functional, and whose real carriers often hop as small polarons."}}, "run_times": {"this_property": ["r²SCAN+rVV10 single point with band energies, 6 runs (28 atoms, 20 k-points): from 26 s (bands at 30 k-points) to 2.5 min (bands at 320 k-points) on 16 vCPUs (AMD EPYC), summing to 10 min.", "r²SCAN+rVV10 single point with band energies (28 atoms, 20 k-points, bands at 2 k-points): 31 s on 4 vCPUs (AMD EPYC).", "BoltzTraP2, band interpolation and Boltzmann transport (28 atoms, 10 bands, 612 irreducible k-points): 11 s on 4 vCPUs (Intel Xeon).", "Together these used 2.7 vCPU-hours."]}}